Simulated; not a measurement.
{"formula": "Sr8Ag2Ge", "space_group": "Cm", "property": "plasma frequency and Fermi velocity", "method": {"name": "r²SCAN", "program": "The DFT code and BoltzTraP2 26.3.1", "known_error": "In our tests on 28 metals, its plasma frequencies missed the measured ones by 13% in the median and were mostly too high, most of all in the magnets Fe and FeSn, at 1.7 and 2.6 times the measured."}, "notes": ["BoltzTraP2 interpolated the bands from 1371 irreducible k-points. The sums over the Fermi surface are at 300 K, without spin–orbit coupling. The plasma frequency is Drude's, unscreened. All electrons are taken to have one mean free path λ, which isn't calculated. Correlations that make electrons heavier are left out.", "These are the figures of the magnetic order that is given, and can change much with that order."], "structure": {"cell": {"a": 9.566, "b": 14.167, "c": 7.339, "beta": 111.17}, "sites": [["Sr", "2a", 0, 0, 0], ["Sr", "2a", 0.3033, 0, 0.6255], ["Sr", "4b", 0.1384, 0.3066, 0.7819], ["Sr", "4b", 0.3585, 0.3707, 0.3917], ["Sr", "4b", 0.4365, 0.1342, 0.1677], ["Ag", "4b", 0.1656, 0.183, 0.3337], ["Ge", "2a", 0.6501, 0, 0.0243]], "relaxed_in": "r²SCAN", "starting_structure": "a calculated one from the Alexandria database"}, "values": {"plasma_frequency_eV": 0.69, "rms_fermi_velocity_1e5_m_per_s": 1.35, "resistivity_times_mean_free_path_1e-16_ohm_m2": 155, "lowest_plasma_frequency_eV": 0.54, "highest_plasma_frequency_eV": 0.84, "resistivity_times_mean_free_path_along_best_axis_1e-16_ohm_m2": 114, "resistivity_times_mean_free_path_along_worst_axis_1e-16_ohm_m2": 228}, "ground_state": {"method": "r²SCAN", "program": "dft", "energy_above_hull_meV_per_atom": null, "magnetic_order": "antiferromagnetic"}, "notes_on_the_results": {"notes": ["The plasma frequency is 0.84 eV at 14° from [10−1], 0.66 at 2° from [101] and 0.54 along b, with a root mean square of 0.69. On their own k-mesh, these sums have 0.42 states per eV and atom at the Fermi level.", "The resistivity times λ is 114 × 10⁻¹⁶ Ω m² at 17° from [10−1], 162 along [101] and 228 along b, with a harmonic mean of 155.", "The remaining notes are on the crystal's structure and ground state.", "The spin density's absolute value adds up to 3.03 μB per formula unit, and the moments within atomic spheres, without their signs, to 0.17. Before it's relaxed, this state lies 8.6 meV per atom below the one without spin. DFT often gives a metal weak moments that the real one lacks, so this one's may not be real.", "The lowest ferrimagnetic state lies 1.9 meV per atom above this one, with the full k-points and before either is relaxed.", "The energy above the hull has no value, since the competing phases weren't searched for spins that no one atom holds, which could lower them too."]}, "run_times": {"this_property": ["r²SCAN single point with band energies, 10 runs (22 atoms, 96 k-points, spin-polarised): from 2.5 min (bands at 33 k-points) to 22 min (bands at 512 k-points) on 16 vCPUs (Intel Xeon), summing to 2.0 h.", "BoltzTraP2, band interpolation and Boltzmann transport, 4 runs (22 atoms, 20 bands): from 4 s (185 irreducible k-points) to 6 s (512 irreducible k-points) on 4 vCPUs, summing to 20 s.", "BoltzTraP2, band interpolation and Boltzmann transport (22 atoms, 20 bands, 1,371 irreducible k-points): 14 s on 16 vCPUs (Intel Xeon).", "Together these used 32 vCPU-hours."]}}